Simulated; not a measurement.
{"formula": "MgTi2In3", "space_group": "P4/mmm", "property": "relaxed structure and formation energy", "method": {"name": "r²SCAN", "program": "dft", "known_error": "On alloys and other crystals with few anions or none in our tests, it missed measured formation enthalpies by 0.05 eV per atom and volumes by 1.5% on average. Its competing phases and elements may have used any of our builds. Put on one zero, their energies agreed within 0.13 meV per atom in nine of ten, but about one magnetic run in fifty ended in another state."}, "notes": ["A learned potential took the relaxation's first steps, and DFT finished it. No distortion of lower symmetry was looked for, except any that an order of spins or orbitals brings, so the crystal may be unstable against one.", "The hull is built from a list of measured and predicted phases of these elements, in the same method. Most of those were relaxed by a learned potential and then loosely by DFT, which in a few left the potential's cell as it was.", "In our tests the cohesive energies of 22 transition metals missed by 0.4 eV per atom on average, and a compound carries its elements' errors in proportion.", "The states at the Fermi level are averaged over about 0.1 eV.", "A label such as In1 counts that element's sites, in the structure's order.", "The formation energy is relative to hcp Mg, ω-Ti (lower in r²SCAN than its usual form) and tetragonal In.", "Our list of phases has no other structure of this formula, so none was compared."], "caution": "Some of these results are doubtful; see the notes after them.", "values": {"formation_energy_eV_per_atom": -0.184, "energy_above_hull_meV_per_atom": 44, "cohesive_energy_eV_per_atom": 3.23, "band_gap_eV": 0.0, "states_at_fermi_level_per_eV_per_atom": 0.5, "unenhanced_sommerfeld_coefficient_mJ_per_K2_per_mol_of_atoms": 1.19, "density_g_per_cm3": 6.42, "volume_Å3_per_atom": 20.04, "magnetic_order": "antiferromagnetic", "kind_of_order_is_decided_in_this_method": true, "net_moment_μB_per_formula_unit": 0.0, "dimensions_of_bonding": 3, "is_polar": false, "nearest_neighbours_Å": {"Ti–In": 2.99, "Mg–Mg": 3.04}, "neighbours": {"Mg": "4 Mg at 3.04 Å and 8 In at 3.16 Å [cuboctahedron]", "Ti": "8 In (4 at 2.99 and 4 at 3.01 Å) and 4 Ti at 3.04 Å [cuboctahedron]", "In1": "8 Ti at 2.99 Å and 4 In at 3.04 Å [cuboctahedron]", "In2": "4 Ti at 3.01 Å, 4 In at 3.04 Å and 4 Mg at 3.16 Å [cuboctahedron]"}, "lowest_mixture_of_other_formulas": [{"formula": "TiIn", "space_group": "P4/mmm", "share_of_atoms": 0.556, "formation_energy_eV_per_atom": -0.263, "structure_is_from": "the Materials Project"}, {"formula": "Mg2In", "space_group": "P-62m", "share_of_atoms": 0.25, "formation_energy_eV_per_atom": -0.13, "structure_is_from": "the Materials Project"}, {"formula": "Ti2In5", "space_group": "P4/mbm", "share_of_atoms": 0.194, "formation_energy_eV_per_atom": -0.251, "structure_is_from": "the Materials Project"}], "energy_above_that_mixture_meV_per_atom": 44}, "structure": {"cell": {"a": 3.04, "c": 13.005}, "sites": [["Mg", "1a", 0, 0, 0], ["Ti", "2g", 0, 0, 0.3404], ["In", "1d", 0.5, 0.5, 0.5], ["In", "2h", 0.5, 0.5, 0.1782]], "relaxed_in": "r²SCAN", "before_relaxation": {"source": "a calculated one from the Alexandria database", "space_group": "P4/mmm", "cell": {"a": 3.059, "c": 13.009}, "sites": [["Mg", "1a", 0, 0, 0], ["Ti", "2g", 0, 0, 0.3418], ["In", "1d", 0.5, 0.5, 0.5], ["In", "2h", 0.5, 0.5, 0.1789]]}}, "notes_on_the_results": {"notes": ["Only some starts reach its moments, and DFT often gives such a metal moments that the real one lacks, so this one's may not be real."]}, "run_times": {"relaxation_and_ground_state": ["The learned potential PET-MAD, first guess at the structure, which DFT may not use (6 atoms): 9 s on 4 vCPUs (AMD EPYC).", "r²SCAN single point, 19 runs: from 6 s (6 atoms, 256 k-points, light settings) to 27 s (6 atoms, 768 k-points, spin-polarised) on 4 vCPUs (AMD EPYC), summing to 4.6 min.", "r²SCAN relaxation, 6 runs (6 atoms, spin-polarised): from 8 s (288 k-points, 4 steps) to 18 s (768 k-points, 4 steps) on 16 vCPUs (AMD EPYC), summing to 69 s.", "r²SCAN single point with band energies (6 atoms, 768 k-points, bands at 198 k-points, spin-polarised): 17 s on 16 vCPUs (AMD EPYC).", "Together these used 42 vCPU-minutes."]}}